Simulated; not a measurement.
{"formula": "Al2Si2O7", "space_group": "C2/c", "property": "point defect", "of": {"defect": "Cr on Al's site"}, "method": {"name": "r²SCAN supercell at one k-point, searched from several starting structures in PBEsol, corrected for its size, and set against HSE06's band edges", "program": "VASP 6.6.1, with our DFT code for the band edges and the permittivity, and pydefect 0.10.1 for the correction", "known_error": "Twenty-nine levels of Ti to Cu, nearly all in tetrahedral semiconductors, were 0.2 eV from measured ones on average, but both in gaps of over 3.5 eV were 0.8 too high; formation energies were 0.5 eV off for Schottky and Frenkel pairs, nearly all in halides, and a like calculation of neutral oxygen vacancies was 0.8 eV off."}, "notes": ["Charges from +3 to −3 were calculated, in a supercell of 88 atoms whose images lie 9.5 Å apart. There, at one mean-value k-point, away from Γ, VASP relaxed 50 defect structures with PBEsol, and then, with r²SCAN, the best at each charge that the defect held. A relaxation stops, often at its first step in the second functional, once it is predicted to gain under 4 meV more in the first or 8 meV in the second, and that gain is counted. One that runs out of steps may have up to 50 meV left. The size correction (after Kumagai and Oba) uses a static permittivity of 5.7 to 7.1 by axis.", "Only the nearest neighbours are listed, so longer bonds may be left out.", "The remaining notes are on the crystal's structure and ground state.", "The gap in r²SCAN is typically 20 to 30% too narrow, by our tests."], "caution": "Some of these results are doubtful; see the notes after them.", "values": {"stable_charges": null, "transition_levels": null, "formation_energy_with_fermi_level_at_valence_band_top_eV": null, "formation_energy_with_fermi_level_in_mid_gap_eV": null}, "structure": {"cell": {"a": 6.91, "b": 7.656, "c": 9.4, "beta": 111.5}, "sites": [["Al", "8f", 0.1753, 0.0743, 0.4782], ["Si", "8f", 0.2386, 0.2533, 0.7953], ["O", "4e", 0, 0.6817, 0.25], ["O", "8f", 0.1078, 0.0901, 0.1055], ["O", "8f", 0.2144, 0.4209, 0.106], ["O", "8f", 0.2192, 0.2685, 0.366]], "relaxed_in": "r²SCAN", "starting_structure": "a calculated one from the Materials Project"}, "ground_state": {"method": "r²SCAN", "program": "our DFT code", "energy_above_hull_meV_per_atom": 8, "magnetic_order": "none"}, "notes_on_the_results": {"notes": ["The band edges are HSE06's, by our DFT code, 7.2 eV apart. Aligned by the mean electrostatic potential, HSE06's valence-band top lies 0.89 eV below r²SCAN's, and its conduction-band bottom 0.22 eV above r²SCAN's, whose gap is 6.07 eV with the supercell's settings. Unless it is said below, a deep level stays put while those edges move, so its depth changes by that edge's shift.", "The defect's levels aren't settled, since at a charge of −1 a run didn't finish or didn't settle.", "The study goes on without counting those runs of the defect, so none of the numbers below is settled. As the Fermi level rises through the gap, the defect's charge goes from +2 to +1, then 0, then −1, then −3. (+2/+1) lies 0.23 eV above the valence-band top and 6.96 eV below the conduction-band bottom. (+1/0) lies 2.21 eV above the valence-band top and 4.98 eV below the conduction-band bottom. (0/−1) lies 5.09 eV above the valence-band top and 2.09 eV below the conduction-band bottom. (−1/−3) lies 7.06 eV above the valence-band top and 0.13 eV below the conduction-band bottom. It takes more than one electron at once (negative U), and there the charge −2 lies 0.39 eV higher.", "At a charge of +2, with one unpaired electron and 76% of the atoms' spin on one Cr, it has 5 O at 1.68 to 1.92 Å, where Al had 5 O at 1.74 to 1.91 Å. At a charge of +1, with two unpaired electrons and 92% of the atoms' spin on one Cr, it has 5 O at 1.75 to 1.94 Å, where Al had 5 O at 1.74 to 1.91 Å. At a charge of 0, with three unpaired electrons and 96% of the atoms' spin on one Cr, it has 5 O at 1.83 to 1.97 Å, where Al had 5 O at 1.74 to 1.91 Å. At a charge of −1, with four unpaired electrons and 97% of the atoms' spin on one Cr, it has 5 O at 1.90 to 2.28 Å, where Al had 5 O at 1.74 to 1.91 Å, and lies 0.3 Å off the site. At a charge of −3, with four unpaired electrons and 95% of the atoms' spin on one Cr, it has 5 O at 2.01 to 2.34 Å and 1 Si at 2.32 Å, where Al had 5 O at 1.74 to 1.91 Å, and lies 0.6 Å off the site, and one O atom has moved 1.2 Å away from the defect's site.", "Formation energy, not settled: 0.98 eV with the Fermi level in mid-gap (−1.45 eV at the valence-band top and −1.37 eV at the conduction-band bottom), under the conditions of growth that favour the defect most, with chemical potentials, counted from the elements at 0 K, of 0.00 eV for Cr and −2.21 eV for Al, in equilibrium with solid SiO₂ from the Materials Project, solid Al₂SiO₅ from the Materials Project and solid Cr₂O₃ from the Materials Project. Where the energy is below zero, the defect would form until it had moved the Fermi level. These energies put the crystal 8 meV per atom above its competing phases of other formulas, which is within the functional's error, so it is taken as level with them, which narrows the chemical potentials' range or fixes them.", "At a charge of +1 the defect can capture an electron from the conduction-band bottom, which frees 4.98 eV. Its luminescence isn't settled, since its levels aren't, so these numbers are only for information. The atoms then move, by 1.8 amu^½ Å in mass-weighted distance, and give 1.31 eV to phonons, so the emission peaks at 3.67 eV. Of that relaxation, 0.42 eV is the correction for the cell's size, mostly for the ions' polarisation beyond it. The motion and its forces are only those within the cell. By the forces that set off that motion, the phonons' mean energy is 104 meV, and so the Huang–Rhys factor is 13. That makes the band 0.87 eV wide at half its height in the cold, and 0.88 eV at 300 K. The two states' parabolas cross 2.6 eV up, which is the classical barrier to capture without light. Any error in HSE06's gap passes into these energies.", "At a charge of +1, −1 and −3 at least one starting structure didn't settle, or rearranged the whole cell, and is left out. Where Cr has a partly filled d or f shell, its levels are less sure, since r²SCAN misplaces such a shell. At a charge of +3 a state with two unpaired electrons lay lowest in PBEsol, but had some of its charge in a band. So the one that was kept, with no unpaired electrons, may be an excited state, and that charge more stable than it seems. That near the valence-band top, and at so high a charge, (+2/+1) may not lie in the gap at all, given the error of the correction for the cell's size. That near the conduction-band bottom, and at so high a charge, (−1/−3) may not lie in the gap at all, given the error of the correction for the cell's size."]}, "run_times": {"this_property": ["Our DFT code, r²SCAN single point (22 atoms, 45 k-points): 8 s on 4 vCPUs (AMD EPYC).", "Our DFT code, HSE06 single point (22 atoms, 30 k-points): 32 s on 16 vCPUs (AMD EPYC).", "Our DFT code, r²SCAN single point with band energies (22 atoms, 108 k-points, bands at 4 k-points): 6 s on 16 vCPUs (AMD EPYC).", "Our DFT code, r²SCAN DFPT Γ-point phonons, permittivity and Born charges with their ground state (22 atoms, 45 k-points, further k-points of its own for the field's response): 4 s on one H100 GPU.", "pydefect, finite-size charge corrections, 42 runs: 2 to 4 s each on 4 vCPUs, summing to 99 s.", "Its runs, timed or not, include those on the perfect crystal, and any on an element, but not those behind its hull of competing phases."]}}